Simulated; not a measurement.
{"formula": "GdNiO2", "space_group": "C2/m", "property": "refractive index and optical absorption", "method": {"name": "r²SCAN+U by independent particles, moved to HSE06's gap, without excitons, local fields, phonons or spin–orbit coupling", "program": "dft", "known_error": "We have no test on magnets, and in our tests on 54 other crystals with direct gaps over 1.2 eV, it missed the refractive index measured below the gap by 3% on average."}, "notes": ["In a magnet one shift for all transitions is crude, and those within an ion's own shell, which colour many such crystals, are missing. r²SCAN+U misplaces the f levels of Gd, so the transitions from or to them are unreliable.", "The onsets share the error of HSE06's gap. In our tests on 44 magnetic insulators of 3d metals, HSE06 missed the measured gap, mostly an edge of absorption, by 0.7 eV on average, and was usually too wide.", "The remaining notes are on the crystal's structure and ground state.", "In our tests on oxides, the gap in r²SCAN with a U missed measured ones by 0.5 eV on average, and was about as often too wide as too narrow.", "r²SCAN+U can choose the wrong magnetic order, or give one to a crystal that really has none."], "caution": "The crystal's structure or ground state is in some doubt; see the notes after the results.", "structure": {"cell": {"a": 6.244, "b": 3.644, "c": 5.928, "beta": 107.68}, "sites": [["Gd", "2a", 0, 0, 0], ["Ni", "2d", 0, 0.5, 0.5], ["O", "4i", 0.386, 0, 0.1801]], "relaxed_in": "r²SCAN+U (U = 2.4 eV on Ni)", "starting_structure": "a calculated one from the Alexandria database"}, "values": {"refractive_index_at_long_wavelengths": 2.18, "electronic_permittivity": 4.77, "refractive_index_at_589_nm": 2.34, "refractive_index_at_589_nm_by_polarisation": {"nearly perpendicular to the ab plane": 2.14, "at 9° from a": 2.31, "along b": 2.53}, "birefringence_at_long_wavelengths": 0.252, "birefringence_at_589_nm": 0.394, "abbe_number": 8.3, "onset_of_direct_absorption_at_1_per_μm_eV": 3.03, "onset_above_band_gap_eV": 0.09, "onset_of_direct_absorption_at_10_per_μm_eV": 3.06, "direct_absorption_at_589_nm_per_μm": 0, "efficiency_of_an_ideal_solar_cell_0.5_μm_thick_by_direct_absorption_percent": 4.1}, "ground_state": {"method": "r²SCAN+U", "program": "dft", "energy_above_hull_meV_per_atom": 296, "magnetic_order": "antiferromagnetic"}, "notes_on_the_results": {"notes": ["Every transition is moved up by 0.60 eV, which makes the least direct gap 3.03 eV, as in HSE06. The band gap in HSE06 is 2.94 eV, and without phonons nothing is absorbed between the two.", "The transition across r²SCAN+U's least direct gap is allowed: its Kane energy 2|p|²/m is 1.9 eV, as a mean over polarisations. Several states lie at each end, and the Kane energy is summed over those at one end.", "The polarisations' onsets lie close together: their spread, from where one reaches 1 per μm to where all do, is 0.02 eV.", "Up to 10 eV, the mean ε₂, smoothed, has peaks of 4.3 at 3.6 eV, 4.5 at 4.5 eV and 3.8 at 7.8 eV.", "Sunlight (AM1.5G) offers 2.2 mA/cm² above the band gap of 2.94 eV, of which a film 500 nm thick on a mirror, with no reflection at its front, absorbs 1.7. With only the radiative loss of a perfect absorber with that gap, a film's efficiency would be 4.1%.", "The remaining notes are on the crystal's structure and ground state.", "The lowest calculated mixture of competing phases rests on the fitted energy of Ni, with which that metal's compounds are usually off by 0.1 eV for each of its atoms, and seldom by over 0.3. Alloys and other metal-rich compounds of Ni are left out in r²SCAN+U, and one of them might lower the mixture.", "In rougher runs, whose k-points may differ, another magnetic order has nearly the lowest one's energy, and a gap in r²SCAN+U that is about 0.4 eV narrower."]}, "run_times": {"this_property": ["HSE06 single point with band energies (16 atoms, 36 k-points, bands at 7 k-points, spin-polarised): 7.7 min on 16 vCPUs (AMD EPYC).", "r²SCAN+U single point with independent-particle optics, 2 runs (16 atoms, 144 k-points, spin-polarised): 36 s (1 k-point for the optics, 93 empty bands) and 23 min (121 empty bands) on 16 vCPUs (AMD EPYC).", "Together these used 8.2 vCPU-hours."]}}